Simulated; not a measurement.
{"series": "Capture at the (+2/+1) level of interstitial Mn, in several hosts", "what_changes": "the host", "about": "These values are gathered from the members' own records, and the series may have further members that aren't given here. A pair of members is compared in the methods that have both. The methods disagree on it if two put it in opposite orders, each by more than any stated margin, and it's otherwise too close to tell if one is within that margin. Signs are counted likewise. A percentage is null where the mean size is within the margin. Agreement between methods doesn't show that they're right.", "quantities": [{"quantity": "the level above the valence band, in eV", "methods_and_checks": ["DFT, in supercells of 120 to 224 sites, with the screened hybrid HSE06, r²SCAN with 1/ε∞ of exact exchange (DD-r²SCAN), the middle-range hybrid HISS and plain r²SCAN. Each has its own band edges and its own curves, along the line between the two charges' minima. A small v is a vacancy. HSE06's levels passed their lab check, missing 55 measured ones, mostly in Si, Ge and GaN, by 0.13 eV on average (10% of the gap), while HISS's and r²SCAN's failed it. HSE06's differences within a host missed by 0.14 eV, nearly their own mean size, its only three in oxides were about 0.4 eV too shallow, and no gate oxide or silicon nitride was checked."], "members": [{"member": "Mn_i in germanium", "HSE06": 0.47, "DD-r²SCAN": 0.36}, {"member": "Mn_i in SiGe, ordered as zinc blende (the real alloy is random)", "note": "Its own record has further notes.", "HSE06": 0.37, "DD-r²SCAN": 0.28, "HISS": 0.56, "r²SCAN": 0.05}, {"member": "Mn_i in silicon", "note": "Its own record has further notes.", "HSE06": 0.39, "DD-r²SCAN": 0.3, "HISS": 0.61, "r²SCAN": 0.03}]}, {"quantity": "the mean of the two charges' relaxation energies, in eV", "methods_and_checks": ["DFT, in supercells of 120 to 224 sites, with the screened hybrid HSE06, r²SCAN with 1/ε∞ of exact exchange (DD-r²SCAN), the middle-range hybrid HISS and plain r²SCAN. Each has its own band edges and its own curves, along the line between the two charges' minima. A small v is a vacancy. These missed their lab check: 20 in HSE06, mostly in GaN, were too large by 0.17 eV on average (53% of their mean), as an offset and not a factor, though changes within a host were good to 28%."], "members": [{"member": "Mn_i in germanium", "note": "r²SCAN's rests on an extended curve."}, {"member": "Mn_i in SiGe, ordered as zinc blende (the real alloy is random)", "note": "Its own record has further notes.", "HSE06": 0.09, "DD-r²SCAN": 0.09, "HISS": 0.1}, {"member": "Mn_i in silicon", "note": "Its own record has further notes.", "HISS": 0.09}]}, {"quantity": "the classical barrier to capturing an electron, in eV, where the level is in the gap and the curves give one under 2.5", "methods_and_checks": ["DFT, in supercells of 120 to 224 sites, with the screened hybrid HSE06, r²SCAN with 1/ε∞ of exact exchange (DD-r²SCAN), the middle-range hybrid HISS and plain r²SCAN. Each has its own band edges and its own curves, along the line between the two charges' minima. A small v is a vacancy. These missed their lab check: half of 16 in HSE06 were 0.12 to 2.3 eV where the measured activation energy is under 0.09, so a high one doesn't show that the real capture is slow."], "members": [{"member": "Mn_i in germanium", "note": "HSE06's, DD-r²SCAN's, HISS's and r²SCAN's rest on an extended curve."}, {"member": "Mn_i in SiGe, ordered as zinc blende (the real alloy is random)", "note": "Its own record has further notes. HSE06's, DD-r²SCAN's, HISS's and r²SCAN's rest on an extended curve."}, {"member": "Mn_i in silicon", "note": "Its own record has further notes. HSE06's, DD-r²SCAN's, HISS's and r²SCAN's rest on an extended curve."}]}, {"quantity": "the classical barrier to capturing a hole, in eV, where the level is in the gap and the curves give one under 2.5", "methods_and_checks": ["DFT, in supercells of 120 to 224 sites, with the screened hybrid HSE06, r²SCAN with 1/ε∞ of exact exchange (DD-r²SCAN), the middle-range hybrid HISS and plain r²SCAN. Each has its own band edges and its own curves, along the line between the two charges' minima. A small v is a vacancy. These missed their lab check: half of 16 in HSE06 were 0.12 to 2.3 eV where the measured activation energy is under 0.09, so a high one doesn't show that the real capture is slow."], "members": [{"member": "Mn_i in germanium", "r²SCAN": 0.05}, {"member": "Mn_i in SiGe, ordered as zinc blende (the real alloy is random)", "note": "Its own record has further notes.", "r²SCAN": 0.0}, {"member": "Mn_i in silicon", "note": "Its own record has further notes.", "r²SCAN": 0.01}]}]}